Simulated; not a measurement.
{"formula": "Ba2Pt3AgSb4", "space_group": "P-4m2", "property": "plasma frequency and Fermi velocity", "method": {"name": "r²SCAN+rVV10", "program": "The DFT code and BoltzTraP2 26.3.1", "known_error": "In our tests on 28 metals, its plasma frequencies missed the measured ones by 13% in the median and were mostly too high, most of all in the magnets Fe and FeSn, at 1.7 and 2.6 times the measured."}, "notes": ["BoltzTraP2 interpolated the bands from 1365 irreducible k-points. The sums over the Fermi surface are at 300 K, without spin–orbit coupling. The plasma frequency is Drude's, unscreened. All electrons are taken to have one mean free path λ, which isn't calculated. Correlations that make electrons heavier are left out."], "values": {"plasma_frequency_eV": 3.86, "rms_fermi_velocity_1e5_m_per_s": 5.2, "resistivity_times_mean_free_path_1e-16_ohm_m2": 20.2, "lowest_plasma_frequency_eV": 2.64, "highest_plasma_frequency_eV": 4.34, "resistivity_times_mean_free_path_along_best_axis_1e-16_ohm_m2": 16.1, "resistivity_times_mean_free_path_along_worst_axis_1e-16_ohm_m2": 41.4}, "structure": {"cell": {"a": 4.777, "c": 10.73}, "sites": [["Ba", "2g", 0, 0.5, 0.2457], ["Pt", "1a", 0, 0, 0], ["Pt", "2g", 0, 0.5, 0.6165], ["Ag", "1b", 0.5, 0.5, 0], ["Sb", "1c", 0.5, 0.5, 0.5], ["Sb", "1d", 0, 0, 0.5], ["Sb", "2g", 0, 0.5, 0.8674]], "relaxed_in": "r²SCAN+rVV10", "starting_structure": "a calculated one from the Alexandria database"}, "ground_state": {"method": "r²SCAN+rVV10", "program": "dft", "energy_above_hull_meV_per_atom": 16, "magnetic_order": "none"}, "notes_on_the_results": {"notes": ["The plasma frequency is 4.34 eV in the ab plane and 2.64 along c, with a root mean square of 3.86. On their own k-mesh, these sums have 0.52 states per eV and atom at the Fermi level.", "The resistivity times λ is 16.1 × 10⁻¹⁶ Ω m² in the ab plane and 41.4 along c, with a harmonic mean of 20.2."]}, "run_times": {"this_property": ["r²SCAN+rVV10 single point with band energies, 10 runs (10 atoms, 192 k-points): from 9 s (bands at 40 k-points) to 51 s (bands at 682 k-points) on 16 vCPUs, summing to 5.3 min.", "BoltzTraP2, band interpolation and Boltzmann transport, 5 runs (10 atoms, 5 bands): from 4 s (40 irreducible k-points) to 18 s (1,365 irreducible k-points) on 4 vCPUs (AMD EPYC), summing to 45 s.", "Together these used 88 vCPU-minutes."]}}